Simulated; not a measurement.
{"formula": "Ba3TiAs3", "space_group": "Cmce", "property": "band gap", "method": {"name": "HSE06, without phonons or spin–orbit coupling", "program": "dft", "known_error": "In our tests HSE06 closed several narrow gaps, of up to 0.3 eV, and an optical one of 0.75 eV. A zero can also be false where the real crystal has a lower symmetry."}, "notes": ["The run keeps the crystal's symmetry, so it could miss a gap that needs orbitals or charges to order.", "The remaining notes are on the crystal's structure and ground state.", "r²SCAN+rVV10 can give a metal moments that are too large, or that the real one lacks, and can choose the wrong order."], "caution": "The crystal's structure or ground state is in some doubt; see the notes after the results.", "values": {"band_gap_eV": 0.0, "sizes_of_the_largest_moments_within_atomic_spheres_μB": {"Ti": 0.62}}, "structure": {"cell": {"a": 19.784, "b": 6.961, "c": 13.321}, "sites": [["Ba", "8f", 0, 0.1579, 0.1604], ["Ba", "16g", 0.177, 0.1821, 0.8671], ["Ti", "8d", 0.4171, 0, 0], ["As", "8f", 0, 0.2115, 0.4074], ["As", "16g", 0.1556, 0.1866, 0.6184]], "relaxed_in": "r²SCAN+rVV10", "starting_structure": "a calculated one from the Alexandria database"}, "ground_state": {"method": "r²SCAN+rVV10", "program": "dft", "energy_above_hull_meV_per_atom": 35, "band_gap_eV": 0.0, "magnetic_order": "ferromagnetic", "kind_of_order_is_decided_in_this_method": false}, "notes_on_the_results": {"notes": ["It isn't counted as a half-metal in HSE06: the minority spin has a gap of 1.63 eV, but the Fermi level lies at or beyond its upper edge.", "The remaining notes are on the crystal's structure and ground state.", "The magnetic order is undecided, since the lowest states are too close to rank with confidence."]}, "run_times": {"this_property": ["HSE06 single point with band energies (28 atoms, 6 k-points, bands at 9 k-points, spin-polarised): 2.5 min on 32 vCPUs (Intel Xeon).", "HSE06 single point (28 atoms, 6 k-points, spin-polarised): 2.9 min on 32 vCPUs (Intel Xeon).", "Together these used 2.9 vCPU-hours."]}}